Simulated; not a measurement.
{"formula": "PdAsS", "space_group": "Pbcn", "property": "spin–orbit splittings at the band edges", "method": {"name": "r²SCAN with spin–orbit coupling", "program": "dft", "known_error": "In our tests on 11 semiconductors with no atom heavier than tellurium, r²SCAN's split-off energies were typically 5% under the measured ones (in Carrier and Wei, arXiv:cond-mat/0403409), while its gaps are usually too narrow, and its spin splittings have had only one test against measurement (Sakano et al., arXiv:1205.3005)."}, "notes": ["The bands, and so the gap, were made self-consistent with spin–orbit coupling, with no atom moved.", "The crystal has an inversion, which with time reversal keeps every level twofold, so no band's spins are split.", "Coordinates of k are in the reciprocal axes of the conventional cell."], "caution": "The crystal's structure or ground state is in some doubt; see the notes after the results.", "structure": {"cell": {"a": 13.725, "b": 5.842, "c": 5.89}, "sites": [["Pd", "8d", 0.1169, 0.2404, 0.1662], ["As", "8d", 0.0875, 0.3731, 0.7878], ["S", "8d", 0.1563, 0.1287, 0.5388]], "relaxed_in": "r²SCAN+rVV10", "starting_structure": "a guess, made by putting other elements into another crystal's structure, and relaxing or resizing it with learned potentials"}, "values": {"r²SCAN_gap_without_the_coupling_eV": 0.81, "r²SCAN_gap_with_the_coupling_eV": 0.81, "valence_top_at": "near k = (0.46, 0.5, 0.13)", "conduction_bottom_at": "near k = (0.17, 0, 0)", "valence_spin_splitting_meV": 0, "valence_spin_splitting_coefficient_α_eV_Å": 0, "conduction_spin_splitting_meV": 0, "conduction_spin_splitting_coefficient_α_eV_Å": 0}, "ground_state": {"method": "r²SCAN+rVV10", "program": "dft", "energy_above_hull_meV_per_atom": 50, "magnetic_order": "none"}, "notes_on_the_results": {"notes": ["Without the coupling, neither edge is a threefold level that lies clear of the other bands, so no split-off energy is given.", "The remaining notes are on the crystal's structure and ground state.", "The crystal lies 50 meV per atom above another structure of this formula, a measured one (COD 9012262) in space group P2_13.", "At its size, the gap in r²SCAN+rVV10 is typically 20 to 40% too narrow, by our tests, and can be under half the real one."]}, "run_times": {"this_property": ["r²SCAN single point, 2 runs (24 atoms): 21 s (18 k-points) and 89 s (80 k-points) on 4 vCPUs (Intel Xeon).", "r²SCAN single point with band energies, 3 runs (24 atoms, 60 k-points): from 21 s (bands at 10 k-points) to 42 s (bands at 87 k-points) on 16 vCPUs (Intel Xeon), summing to 89 s.", "r²SCAN+SOC single point with band energies (24 atoms, 32 k-points, with a search for the band edges over many further k-points): 55 s on 16 vCPUs (Intel Xeon).", "Together these used 46 vCPU-minutes."]}}